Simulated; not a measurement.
{"formula": "RbI", "space_group": "Pm-3m", "property": "spin–orbit splittings at the band edges", "method": {"name": "r²SCAN with spin–orbit coupling", "program": "dft", "known_error": "In our tests on 11 semiconductors with no atom heavier than tellurium, r²SCAN's split-off energies were typically 5% under the measured ones (in Carrier and Wei, arXiv:cond-mat/0403409), while its gaps are usually too narrow, and its spin splittings have had only one test against measurement (Sakano et al., arXiv:1205.3005)."}, "notes": ["The bands, and so the gap, were made self-consistent with spin–orbit coupling, with no atom moved.", "The crystal has an inversion, which with time reversal keeps every level twofold, so no band's spins are split.", "The remaining notes are on the crystal's structure and ground state.", "The gap of a halide in r²SCAN+rVV10 is typically 25 to 35% too narrow, by our tests."], "structure": {"cell": {"a": 4.368}, "sites": [["Rb", "1a", 0, 0, 0], ["I", "1b", 0.5, 0.5, 0.5]], "relaxed_in": "r²SCAN+rVV10", "starting_structure": "a calculated one from the Materials Project"}, "values": {"r²SCAN_gap_without_the_coupling_eV": 4.28, "r²SCAN_gap_with_the_coupling_eV": 4.2, "valence_top_at": "M", "conduction_bottom_at": "Γ", "valence_spin_splitting_meV": 0, "valence_spin_splitting_coefficient_α_eV_Å": 0, "conduction_spin_splitting_meV": 0, "conduction_spin_splitting_coefficient_α_eV_Å": 0}, "measured": ["Measured on RbI (rocksalt, Fm-3m): band gap 6.1 eV."], "ground_state": {"method": "r²SCAN+rVV10", "program": "dft", "energy_above_hull_meV_per_atom": 0, "magnetic_order": "none"}, "notes_on_the_results": {"notes": ["Without the coupling, the valence edge at M has three levels within 1.41 eV. With it, the second pair of levels there lies 1.26 eV lower than the first, and the third 1.87 eV lower. The closest fit to one threefold level has a split-off energy of 805 meV. That doesn't count as a value, since levels so far apart may be unrelated, and fit by chance.", "Without the coupling, the conduction edge isn't a threefold level that lies clear of the other bands, so it gets no split-off energy."]}, "run_times": {"this_property": ["r²SCAN single point, 2 runs (2 atoms): 4 s (108 k-points) and 5 s (500 k-points) on 4 vCPUs (AMD EPYC).", "r²SCAN single point with band energies, 3 runs (2 atoms, 108 k-points): from 3 s (bands at 7 k-points) to 10 s (bands at 48 k-points) on 4 vCPUs, summing to 17 s.", "r²SCAN+SOC single point with band energies (2 atoms, 108 k-points, with a search for the band edges over many further k-points): 8 s on 4 vCPUs (AMD EPYC).", "Together these used 2.3 vCPU-minutes."]}}